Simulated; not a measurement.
{"formula": "Er3FeSi3", "space_group": "C2/m", "property": "altermagnetism and spin splitting", "method": {"name": "r²SCAN", "program": "our DFT code", "known_error": "Its classing of a given order agreed with a second analysis for all 137 antiferromagnets in our tests, so it is as sure as the calculated order and structure."}, "notes": ["In the calculated order, spins are opposed in half of the Fe–Fe pairs at 3.16 Å and in all at 4.15 Å. The real crystal's pattern can be another.", "The class leaves out the moments of the 4f electrons that are held in the core, and so holds only while those have no order of their own.", "The remaining notes are on the crystal's structure and ground state.", "Er is calculated as trivalent, with its 4f electrons held in the core, so their moment and levels are left out. Its PAW file is pslibrary's, regenerated with an added f projector that was set by agreement with VASP.", "r²SCAN puts the magnetic metals Cr, Fe and Co too low in energy beside many of their compounds, so one that has been made can seem unstable, most of all where that element is among its competing phases.", "r²SCAN can give a metal moments that are too large, or that the real one lacks, and can choose the wrong order."], "caution": "The crystal's structure or ground state is in some doubt; see the notes after the results.", "structure": {"cell": {"a": 10.381, "b": 4.15, "c": 13.434, "beta": 110.8}, "sites": [["Er", "4i", 0.0256, 0, 0.3785], ["Er", "4i", 0.1016, 0, 0.9209], ["Er", "4i", 0.2476, 0, 0.2276], ["Fe", "4i", 0.2548, 0, 0.59], ["Si", "4i", 0.3615, 0, 0.4567], ["Si", "4i", 0.3861, 0, 0.9247], ["Si", "4i", 0.4505, 0, 0.7627]], "relaxed_in": "r²SCAN", "starting_structure": "a calculated one from the Materials Project"}, "values": {"is_altermagnet_without_4f_moments": false, "largest_spin_moment_within_a_sphere_without_4f_moments_μB": 2.27}, "ground_state": {"method": "r²SCAN", "program": "our DFT code", "energy_above_hull_meV_per_atom": 3, "magnetic_order_without_4f_moments": "antiferromagnetic"}, "notes_on_the_results": {"notes": ["It isn't an altermagnet, since a translation takes one spin's atoms to the other's, which makes the two spins' bands the same at every k-point. None of the orders that were searched is one.", "The remaining notes are on the crystal's structure and ground state.", "In its magnetic order, a distortion shifts atoms by up to 0.02 Å, which is averaged out in the structure that is given."]}}